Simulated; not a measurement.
{"series": "Guests making the same hops into vacancies of amorphous Ti₃₈B₂₅N₃₇, in which only the guest changes", "guest": "Zn", "host": "amorphous Ti₃₈B₂₅N₃₇", "what": "One Zn atom on a site of Ti, hopping into a vacancy of that site's element beside it. A real glass needn't diffuse by vacancies, which can close up, above all when it's warm.", "method": "Plane-wave PAW DFT in our DFT code, in neutral cells at the host's own lattice, with a Gaussian smearing of 0.1 eV and no vibrational terms. r²SCAN relaxed the atoms to about 0.025 eV/Å, and ran climbing-image elastic bands to 0.06, at the one k-point (¼, ¼, ¼) and without the program's default test that a top has only one unstable direction. Its energies are single points with a search for lower electronic states, on a shifted 2×2×2 mesh, with a smooth cutoff centred on 510 eV, and are extrapolated to no smearing. PBEsol and RPBE have the same structures, scaled to the host's volume in that functional, with no relaxation or search of their own, so a very low barrier can come out negative. They start from r²SCAN's state, or for a foreign guest from V to Ni afresh, with a moment on it.", "search": "The learned potential PET-MAD-S 1.6 tried 24 random vacancies, each with up to three of its nearest like atoms. 24 stayed open at both ends of a hop with a barrier, and each took its easiest such hop. r²SCAN ran 12 of them for the host's own atom, and these are among those that it confirmed. So they aren't a fair sample of all its sites, and probably favour that atom over a guest. A guest starts from that atom's band. The potential also relaxed three bowed paths for it, and r²SCAN ran the lowest that went another way, if that was about as low. Other neighbours' hops, and the vacancy's way back round the guest, weren't tried.", "definitions": "The substitution energy is that of exchanging a host atom for the guest, with both elements as reservoirs. It and the binding count from any lower state to which the host relaxed once its atom was put back (host_settled_by_eV). A vacancy's formation energy is against its own element too. The binding is positive where the guest makes the vacancy cheaper to form. The barrier is the path's top over its start. The activation over the host's own atom is the guest's barrier, less that atom's on the same hop and less the binding. An element's reference is its crystal, relaxed in each functional: hexagonal close-packed Zn; hexagonal close-packed Ti. A rate is (kT/h) exp(−barrier/kT), with that prefactor assumed, for a guest that is already at the start. It ignores the hop back, and so is no rate of diffusion. Neighbours lie within 0.45 Å of the sum of the two covalent radii. Charges and volumes are Bader's, and are null where the program warned of unstable basins at or beside the guest, and for Be, whose charges proved erratic. Moments are Hirshfeld's, and in a host that is otherwise no magnet a small one on the cell alone may be an artefact. atoms_near lists those within 3.6 Å of the guest, by their x, y and z from it in Å. band is at the one k-point, and gives each image's distance of the guest from its start in Å, and its energy in eV. Of the other bands, an unfinished one was usually stopped as too high, so its top is no saddle, and one to no well ends under 0.05 eV below its top. band's_warnings are the program's own codes. estimated_change_at_a_relaxed_volume_eV comes from the pressures and the bulk modulus, and isn't included in any value.", "lab_check": "This sort of host hasn't been checked. In metallic glasses, changes between guests in the main method's mean activation over the host's own atom missed those in measured activation energies of diffusion by 105% of their size.", "known_errors": "Sites differ, and one guest's barriers in one host scatter by a median 60% of their mean. A missed path leaves a barrier too high. Twice as many bowed paths from another seed moved 48 barriers by a mean of 0.000 eV (0.0% of their mean size). Going from the one k-point to the mesh moved 1309 barriers of voids and vacancies by a mean of 0.05 eV (5% of their mean size), and a 3×3×3 mesh then moved 16 voids' barriers by a mean of 0.02 eV (1% of their mean size). VASP's r²SCAN, on the same structures, differed from 23 barriers by a mean of 0.005 eV (0.5% of their mean size). The test of a top's order left 13 voids' barriers unchanged, 12 of them in metallic glasses. Three more, in trial cells of nitrides, gave no comparison, as the repeat found a lower start. No larger cell was tried.", "the_host": {"cells": "3 periodic cells with no surface, chosen from four or five for a low energy and no strong Bragg peak, though so small a cell can be partly ordered or demixed. Learned potentials quenched them from the melt (NEP89, under 1 GPa, at about 7 and 8 K/ps; PET-MAD-S 1.6 at about 300 K/ps), with springs to keep hot anions from pairing. The learned PET-MAD-S 1.6 annealed each briefly and kept whichever of 400 or more local disturbances, swaps of unlike atoms among them, lowered it, and r²SCAN relaxed it to about zero stress. Such a glass can still settle further, and a deposited film can be more porous, less pure or crystalline.", "atoms_in_a_cell": {"B": 30, "N": 45, "Ti": 45}, "in_r²SCAN_without_spin": {"density_g_cm3": 4.27, "one_cell's_rough_bulk_modulus_GPa": 180, "states_at_the_Fermi_level_per_eV_and_atom": 0.31, "mean_Bader_charges_e": {"B": 0.27, "N": -1.88, "Ti": 1.7}}}, "over_the_hops": {"on_Ti_sites": {"substitution_energy_eV": {"count": 4, "mean": {"r²SCAN": 3.03, "PBEsol": 3.17, "RPBE": 2.88}, "r²SCAN's_range": [2.59, 3.59], "r²SCAN's_standard_error": 0.22, "methods'_agreement_beyond_0.05_eV": {"on_each_member's_sign": {"agree": 4, "disagree": 0}, "on_each_pair's_order": {"agree": 6, "disagree": 0}}}, "binding_to_the_vacancy_eV": {"count": 3, "mean": {"r²SCAN": 0.3, "PBEsol": 0.23, "RPBE": 0.29}, "r²SCAN's_range": [0.2, 0.5], "r²SCAN's_standard_error": 0.1, "methods'_agreement_beyond_0.05_eV": {"on_each_member's_sign": {"agree": 3, "disagree": 0}, "on_each_pair's_order": {"agree": 2, "disagree": 0, "too_close_to_tell": 1}}}, "barrier_eV": {"count": 2, "mean": {"r²SCAN": 0.14, "PBEsol": 0.13, "RPBE": 0.1}, "r²SCAN's_range": [0.12, 0.17], "r²SCAN's_standard_error": 0.03, "methods'_agreement_beyond_0.05_eV": {"on_each_member's_sign": {"agree": 2, "disagree": 0}, "on_each_pair's_order": {"agree": 0, "disagree": 1}}}, "activation_over_the_host's_own_atom_eV": {"count": 2, "mean": {"r²SCAN": -1.02, "PBEsol": -0.98, "RPBE": -1.06}, "r²SCAN's_range": [-1.38, -0.65], "r²SCAN's_standard_error": 0.36, "methods'_agreement_beyond_0.05_eV": {"on_each_member's_sign": {"agree": 2, "disagree": 0}, "on_each_pair's_order": {"agree": 1, "disagree": 0}}}}}, "hops": [{"hop": 1, "cell": 1, "between_sites_of": "Ti", "no_barrier": "From both sites the guest relaxed to within 1 Å of one place, so it makes no hop between them.", "substitution_energy_eV": {"r²SCAN": 2.8, "PBEsol": 2.88, "RPBE": 2.68}, "binding_to_the_vacancy_eV": {"r²SCAN": 0.22, "PBEsol": 0.08, "RPBE": 0.15}, "barrier_of_the_host's_own_atom_eV": {"r²SCAN": 1.59, "PBEsol": 1.57, "RPBE": 1.51}, "vacancy's_formation_energy_with_no_guest_eV": {"PBEsol": 3.95, "RPBE": 3.15}, "in_r²SCAN": {"with_no_vacancy": {"distance_from_the_site_Å": 0.4, "neighbours": {"B": {"count": 2, "shortest_Å": 2.31, "mean_Å": 2.41}, "N": {"count": 2, "shortest_Å": 2.09, "mean_Å": 2.09}, "Ti": {"count": 6, "shortest_Å": 2.72, "mean_Å": 2.87}}, "charge_e": 0.49, "volume_Å³": 13.7, "moment_μB": 0.0}, "at_the_start": {"neighbours": {"B": {"count": 2, "shortest_Å": 2.28, "mean_Å": 2.3}, "N": {"count": 2, "shortest_Å": 2.1, "mean_Å": 2.11}, "Ti": {"count": 6, "shortest_Å": 2.69, "mean_Å": 2.91}}, "charge_e": 0.54, "volume_Å³": 13.5, "moment_μB": 0.0, "atoms_near": "N -1.39 -1.39 0.74; N -1.31 1.51 0.69; B 2.07 0.56 0.78; B 0.06 -0.63 -2.22; N 1.76 1.90 0.34; Ti -0.82 -2.43 -0.82; Ti 2.10 -1.41 -1.14; Ti -2.62 0.05 1.03; Ti 0.07 2.85 -0.37; Ti 1.58 -1.14 2.31; N -0.97 2.27 -1.87; Ti -1.93 0.66 -2.54; B 0.61 -2.13 -2.63"}}}, {"hop": 2, "cell": 2, "between_sites_of": "Ti", "no_barrier": "From both sites the guest relaxed to within 1 Å of one place, so it makes no hop between them.", "no_binding": "The guest's places with and without the vacancy are 3.0 Å apart, so the difference between two sites would count as binding.", "doubts": ["At the start, the guest lies over 1 Å from its place in the hop of the host's own atom."], "substitution_energy_eV": {"r²SCAN": 2.59, "PBEsol": 2.8, "RPBE": 2.36}, "barrier_of_the_host's_own_atom_eV": {"r²SCAN": 1.58, "PBEsol": 1.79, "RPBE": 1.52}, "vacancy's_formation_energy_with_no_guest_eV": {"r²SCAN": 2.52, "PBEsol": 2.88, "RPBE": 2.03}, "in_r²SCAN": {"with_no_vacancy": {"distance_from_the_site_Å": 0.7, "neighbours": {"B": {"count": 2, "shortest_Å": 2.28, "mean_Å": 2.32}, "N": {"count": 2, "shortest_Å": 1.93, "mean_Å": 1.95}, "Ti": {"count": 3, "shortest_Å": 2.74, "mean_Å": 2.99}}, "charge_e": 0.93, "volume_Å³": 12.2, "moment_μB": 0.0}, "at_the_start": {"neighbours": {"N": {"count": 3, "shortest_Å": 1.95, "mean_Å": 2.01}, "Ti": {"count": 1, "shortest_Å": 3.18, "mean_Å": 3.18}}, "charge_e": 1.18, "volume_Å³": 12.0, "moment_μB": 0.0, "atoms_near": "N 0.96 -0.02 -1.70; N 0.49 -0.69 1.81; N -1.98 0.28 -0.56; N 1.76 1.45 1.21; B 1.46 0.35 2.18; B -2.12 -0.41 -1.83; B 2.19 -0.73 -2.07; B -1.46 1.74 2.22; N -1.33 -1.45 -2.49; Ti -0.26 -2.42 2.04; N -1.56 -2.73 0.51; B 2.90 1.39 0.25; Ti -2.80 1.71 0.46; Ti -0.26 0.06 -3.37; Ti -3.05 -1.14 0.96; Ti -0.65 0.09 3.40; B -0.29 2.19 -2.69; Ti 2.09 1.66 -2.26; N -1.31 2.93 1.42; Ti 0.60 2.63 2.26; N 0.47 3.03 -1.77; Ti 0.31 -2.64 -2.41"}}}, {"hop": 3, "cell": 2, "between_sites_of": "Ti", "barrier_eV": {"r²SCAN": 0.12, "PBEsol": 0.06, "RPBE": 0.13}, "end_over_start_eV": {"r²SCAN": -0.26, "PBEsol": -0.25, "RPBE": -0.2}, "substitution_energy_eV": {"r²SCAN": 3.14, "PBEsol": 3.26, "RPBE": 3.01}, "binding_to_the_vacancy_eV": {"r²SCAN": 0.2, "PBEsol": 0.13, "RPBE": 0.22}, "activation_over_the_host's_own_atom_eV": {"r²SCAN": -0.65, "PBEsol": -0.57, "RPBE": -0.67}, "barrier_of_the_host's_own_atom_eV": {"r²SCAN": 0.56, "PBEsol": 0.5, "RPBE": 0.58}, "vacancy's_formation_energy_with_no_guest_eV": {"r²SCAN": 2.94, "PBEsol": 3.47, "RPBE": 2.65}, "log10_of_the_hop's_rate_per_s": {"100 °C": {"r²SCAN": 11.3, "PBEsol": 12.1, "RPBE": 11.1, "spread": 1.0}, "400 °C": {"r²SCAN": 12.3, "PBEsol": 12.7, "RPBE": 12.1, "spread": 0.6}}, "in_r²SCAN": {"with_no_vacancy": {"distance_from_the_site_Å": 0.1, "neighbours": {"B": {"count": 2, "shortest_Å": 2.19, "mean_Å": 2.35}, "N": {"count": 4, "shortest_Å": 2.06, "mean_Å": 2.13}, "Ti": {"count": 7, "shortest_Å": 2.78, "mean_Å": 2.99}}, "charge_e": 1.01, "volume_Å³": 9.6, "moment_μB": 0.0}, "at_the_start": {"neighbours": {"B": {"count": 2, "shortest_Å": 2.26, "mean_Å": 2.28}, "N": {"count": 3, "shortest_Å": 2.02, "mean_Å": 2.1}, "Ti": {"count": 4, "shortest_Å": 2.79, "mean_Å": 2.97}}, "charge_e": 1.0, "volume_Å³": 10.4, "moment_μB": 0.0, "atoms_near": "N 1.23 0.09 1.60; N 0.35 -0.21 -2.08; N -1.52 -1.39 0.68; B -1.85 -0.16 1.29; B -0.04 2.27 0.38; N 0.91 2.09 -0.76; B 2.41 -0.52 0.89; Ti -2.57 -0.58 -0.91; N 2.50 -1.35 -0.31; Ti 1.38 -1.79 -1.84; N -2.29 1.41 -1.36; Ti -2.34 1.90 0.58; Ti 2.34 1.84 0.91; N -1.75 0.48 2.55; Ti 1.75 1.37 -2.45; N 0.30 -3.11 -1.10; Ti -0.72 2.79 -1.86; N 0.66 3.12 1.38"}, "at_the_top": {"neighbours": {"B": {"count": 2, "shortest_Å": 2.42, "mean_Å": 2.44}, "N": {"count": 4, "shortest_Å": 1.98, "mean_Å": 2.14}, "Ti": {"count": 2, "shortest_Å": 2.62, "mean_Å": 2.77}}, "charge_e": 1.15, "volume_Å³": 10.4, "moment_μB": 0.0, "cell's_moment_μB": 0.3, "atoms_near": "N -1.71 -0.72 0.70; N 1.02 0.70 1.64; N 0.20 0.36 -2.10; N 2.25 -0.72 -0.24; B 2.23 0.11 0.95; B -2.04 0.52 1.28; Ti 1.35 -1.13 -1.94; N 0.17 -2.39 -1.09; N 0.67 2.66 -0.71; Ti -2.78 0.06 -0.89; B -0.26 2.88 0.42; Ti 2.10 2.46 0.92; N -1.95 1.12 2.56; Ti 1.55 1.97 -2.40; N -2.50 2.03 -1.35; B 1.02 -3.39 -0.45"}, "moving_most_across_the_top": "the guest", "at_the_end": {"neighbours": {"B": {"count": 1, "shortest_Å": 2.46, "mean_Å": 2.46}, "N": {"count": 4, "shortest_Å": 1.95, "mean_Å": 2.1}, "Ti": {"count": 4, "shortest_Å": 2.91, "mean_Å": 3.02}}, "charge_e": 1.18, "volume_Å³": 10.1, "moment_μB": 0.0}, "jump_Å": 2.0, "neighbours_left_behind": 6, "other_atoms_that_moved_over_1_Å": [], "band": [[0.0, 0.0], [0.3, 0.07], [0.6, 0.12], [0.9, 0.09], [1.3, -0.03], [1.5, -0.1], [1.8, -0.2], [2.0, -0.25]], "moved_with_spin": false, "rise_in_the_cell's_pressure_from_start_to_top_GPa": -0.18, "estimated_change_at_a_relaxed_volume_eV": {"barrier": 0.0}}}, {"hop": 4, "cell": 3, "between_sites_of": "Ti", "barrier_eV": {"r²SCAN": 0.17, "PBEsol": 0.21, "RPBE": 0.06}, "end_over_start_eV": {"r²SCAN": -0.15, "PBEsol": -0.22, "RPBE": -0.23}, "substitution_energy_eV": {"r²SCAN": 3.59, "PBEsol": 3.75, "RPBE": 3.45}, "binding_to_the_vacancy_eV": {"r²SCAN": 0.5, "PBEsol": 0.49, "RPBE": 0.48}, "activation_over_the_host's_own_atom_eV": {"r²SCAN": -1.38, "PBEsol": -1.38, "RPBE": -1.45}, "barrier_of_the_host's_own_atom_eV": {"r²SCAN": 1.06, "PBEsol": 1.11, "RPBE": 1.04}, "vacancy's_formation_energy_with_no_guest_eV": {"PBEsol": 3.96, "RPBE": 3.14}, "log10_of_the_hop's_rate_per_s": {"100 °C": {"r²SCAN": 10.5, "PBEsol": 10.1, "RPBE": 12.0, "spread": 1.9}, "400 °C": {"r²SCAN": 11.8, "PBEsol": 11.6, "RPBE": 12.7, "spread": 1.1}}, "in_r²SCAN": {"with_no_vacancy": {"distance_from_the_site_Å": 0.4, "neighbours": {"B": {"count": 2, "shortest_Å": 2.15, "mean_Å": 2.24}, "N": {"count": 3, "shortest_Å": 2.02, "mean_Å": 2.1}, "Ti": {"count": 6, "shortest_Å": 2.72, "mean_Å": 2.91}}, "charge_e": 0.8, "volume_Å³": 10.4, "moment_μB": 0.0}, "at_the_start": {"neighbours": {"B": {"count": 1, "shortest_Å": 2.38, "mean_Å": 2.38}, "N": {"count": 4, "shortest_Å": 1.94, "mean_Å": 2.06}, "Ti": {"count": 4, "shortest_Å": 2.77, "mean_Å": 2.96}}, "charge_e": 1.11, "volume_Å³": 10.5, "moment_μB": 0.0, "atoms_near": "N -1.02 0.20 -1.64; N -1.21 0.41 1.50; N 1.68 -1.25 -0.20; N 1.65 1.46 -0.19; B -1.01 -0.95 1.94; B 0.64 2.47 -0.43; Ti 1.26 -1.22 -2.14; Ti 0.81 -2.68 1.03; Ti -1.45 2.28 1.29; B -1.25 -0.73 -2.72; Ti 3.09 0.12 0.18; N 0.45 2.69 -1.85; N 0.21 3.27 0.74; B 1.71 -0.23 2.91; N -0.74 -3.42 -0.04; Ti 2.10 2.43 1.51"}, "at_the_top": {"neighbours": {"B": {"count": 1, "shortest_Å": 2.06, "mean_Å": 2.06}, "N": {"count": 2, "shortest_Å": 1.85, "mean_Å": 1.93}, "Ti": {"count": 3, "shortest_Å": 2.78, "mean_Å": 2.97}}, "charge_e": 0.9, "volume_Å³": 12.6, "moment_μB": 0.0, "atoms_near": "N -0.39 0.75 -1.65; N -0.55 1.00 1.65; B -0.31 -0.39 2.00; N 2.44 -0.73 -0.12; Ti 1.48 -2.10 1.05; B -0.59 -0.18 -2.73; Ti 1.97 -0.69 -2.03; N -0.03 -2.98 0.01; N 2.44 2.02 -0.21; Ti -0.75 2.83 1.32; N -3.21 0.51 0.03; B 1.36 2.94 -0.43; Ti -1.30 -2.60 1.58; B 1.03 -3.03 -1.01; Ti -2.54 0.92 -2.02; Ti -2.61 0.64 2.05; N 0.96 -2.44 -2.33"}, "moving_most_across_the_top": "the guest", "at_the_end": {"neighbours": {"B": {"count": 1, "shortest_Å": 2.36, "mean_Å": 2.36}, "N": {"count": 4, "shortest_Å": 2.0, "mean_Å": 2.18}, "Ti": {"count": 4, "shortest_Å": 2.8, "mean_Å": 2.94}}, "charge_e": 1.03, "volume_Å³": 10.4, "moment_μB": 0.0}, "jump_Å": 2.1, "neighbours_left_behind": 5, "other_atoms_that_moved_over_1_Å": [], "band": [[0.0, 0.0], [0.2, 0.04], [0.6, 0.1], [0.9, 0.14], [1.1, 0.13], [1.6, 0.02], [1.8, -0.08], [2.0, -0.16], [2.1, -0.18]], "moved_with_spin": false, "rise_in_the_cell's_pressure_from_start_to_top_GPa": 0.38, "estimated_change_at_a_relaxed_volume_eV": {"barrier": -0.01}}}], "run_times": ["r²SCAN relaxations and elastic bands in our DFT code, for a hop into a vacancy, 4 runs (119 atoms): 24 to 37 s each on one H200.", "searches for lower electronic states, and single points in r²SCAN, PBEsol and RPBE, in our DFT code, 6 runs (119 to 120 atoms): 26 to 88 s each on one H200.", "a search for paths on the learned potential PET-MAD-S 1.6, 4 runs (119 atoms): 76 to 583 s each on 4 vCPUs (AMD EPYC, Intel Xeon).", "r²SCAN relaxations and elastic bands in our DFT code, for a hop into a vacancy, 4 runs (119 atoms): 18 to 28 s each on one H100.", "searches for lower electronic states, and single points in r²SCAN, PBEsol and RPBE, in our DFT code, 9 runs (119 to 120 atoms): 28 to 86 s each on one H100.", "r²SCAN relaxations in our DFT code, of a guest on the host's site, 4 runs (120 atoms): 88 to 187 s each on 8 vCPUs (AMD EPYC).", "r²SCAN relaxation of an element's crystal in our DFT code, 2 runs (2 atoms): 9 to 12 s each on 8 vCPUs (AMD EPYC).", "PBEsol relaxation of an element's crystal in our DFT code, 2 runs (2 atoms): 6 to 8 s each on 8 vCPUs (AMD EPYC).", "RPBE relaxation of an element's crystal in our DFT code, 2 runs (2 atoms): 7 to 8 s each on 8 vCPUs (AMD EPYC)."]}